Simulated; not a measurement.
{"property": "core-level binding energies and their shifts (XPS)", "surface": "bare Mo(110)", "species": "What this step leaves on the surface.", "step": "Ligand's decomposition on a metal, on bare Mo(110): first Me is adsorbed alone; and in this step it breaks at its C–H bond", "equation": "Me* → CH₂* + H*", "notation": "A star marks what is bound to the surface.", "molecules": ["CH₄, methane"], "structure_from": "r²SCAN+rVV10 in our DFT code relaxed it, after a search with a learned potential. In that functional the step's energy is -0.35 eV, where a negative one is downhill. That doesn't show that the step occurs, and the product may have lower forms.", "series": ["Core levels after a step on several surfaces: first Me is adsorbed alone; and in this step it breaks at its C–H bond, changing the surface", "Core levels after a step on bare Mo(110): first L is adsorbed alone; and in this step it breaks at its C–H bond, changing the ligand L"], "slab": "The slab was cut from the bulk crystal, with 4 atomic layers. The lowest 2 are held at the bulk's places. Here its cell has 64 Mo, C and 3 H in all, on 1.12 nm², which makes 0.89 of the added species per nm².", "definition": "A binding energy is the energy that takes one electron out of that atom's core shell, with the other electrons relaxed and the nuclei held, as in the main line of an X-ray photoelectron spectrum (XPS). It counts from the Fermi level. For a shift from a gas, the clean face's work function is added. A shift is this line less the other, so that a positive one is a higher binding energy. Its initial-state part is the change in the depth of the shell's Kohn–Sham level without a hole, and its final-state part is the rest, which is negative where the hole is better screened. Satellites, multiplets and vibrations are left out.", "method": "Plane-wave PAW DFT in VASP 6.6.1, in r²SCAN, RPBE and PBEsol, all on that one structure, with a cutoff of 450 eV, real-space projectors, Gaussian smearing of 0.15 eV, a Γ-centred 3×3 mesh, and the Coulomb kernel cut off across the vacuum. The PAW files are Mo_sv, C and H. Each energy is the difference of two self-consistent total energies, with and without the hole (ΔSCF). The hole is spherical and has no spin, and the rest of the core is frozen. The runs have no spin. The electron goes to the Fermi level. Our own classical correction, for a charge and its mirror image with the calculated dipole, takes out the repulsion of the hole's periodic images. Charges are Bader's, from critic2, and count the hole's own. They're only a rough guide to a shift, since a hole makes its atom's basin swell, and the border between two atoms of one element moves easily. So a species' gain of Bader electrons overstates what the hole draws from the slab, most of all where its atom is bonded to the surface. A bond here is a distance within about 0.4 Å of the sum of two covalent radii.", "scale": "The calculation gives only differences, so each functional is made to match one measured line of each element, which no shift depends on: C 1s at 290.84 eV in CH4 gas (as given by Wang and Chong, 2025); Mo 3d5/2 at 227.9 eV from the Fermi level in molybdenum (as given by the X-Ray Data Booklet).", "known_errors": "Our lab check was on faces of metals, clean and with atoms or small molecules. r²SCAN missed 19 measured shifts of the substrate's own top atoms by 0.07 eV on average, or 20% of their mean size (RPBE by 0.06 eV and PBEsol by 0.06 eV), and by 0.1 at most, and had the right sign in 15 of the 15 of 0.2 eV or more. It missed 34 binding energies by 0.20 eV on average, or 0.05% (RPBE by 0.26 eV and PBEsol by 0.27 eV), and by 0.7 at most. In a change of those from one species or surface to another it missed by 0.29 eV, or 23% of the changes' mean size. That met our own marks. On the molecules by which we chose the PAW files, r²SCAN's shifts differed on average from those of all-electron PySCF, whose whole core relaxes, by 0.05 eV for C (1%; 10 molecules; 0.03 eV in the final-state part alone) and 0.17 eV for Mo (3%; 4 molecules; 0.04 eV in the final-state part alone). In tests on Al, Cu or Ru, a line moved by 0.02 eV on average and 0.07 at most with the holes twice as far apart, at the same coverage (6 holes, in PBEsol); by 0.01 eV on average and 0.02 at most with a finer k-mesh (6 holes, in PBEsol); by 0.04 eV on average and 0.14 at most with a cutoff of 600 eV and exact projectors (6 holes, in r²SCAN). At the top of a tall species the holes' distance moved one by 0.11 eV. No thicker slab of a metal was tested. No shift of a surface species from a free molecule was checked against measurements, and such a one also has the error of the face's vacuum level. The lines are for this coverage, and include the field of the species in the other cells. In three PBEsol tests outside metals, a quarter of the coverage moved a line by 0.14 to 0.37 eV, or 14 to 27% of the species' change to the vacuum level. A line also depends on its structure: bonds 0.02 Å shorter moved one molecule's Hf 4f by 0.22 eV.", "substrate": {"about": "Its own lines are of a hole in a supercell of 64 atoms of the bulk crystal, at the slab's calculated lattice. The scales' crystals have lattices of their own, so even a pure metal's line can differ a little from the one that sets its scale.", "binding_energy_eV": {"Mo 3d5/2": {"r²SCAN": 227.9, "RPBE": 227.9, "PBEsol": 227.9}}, "clean_face's_work_function_eV": {"r²SCAN": 4.63, "RPBE": 4.45, "PBEsol": 4.74}, "work_function_with_the_species_in_r²SCAN_eV": 4.45}, "lines": [{"line": "C 1s", "atom": "C1", "which_is": "C in CH2, bonded to 2 H, and to 3 Mo of the surface", "atoms_like_it_with_itself": 1, "bond_lengths_ang": {"H": [1.1, 1.15], "surface Mo": [2.17, 2.18, 2.35]}, "height_over_the_clean_face's_outermost_heavy_atom_ang": 1.5, "binding_energy_eV": {"r²SCAN": 283.34, "RPBE": 283.44, "PBEsol": 283.57}, "shifts": [{"from": "free CH4's C bonded to 4 H", "eV": {"r²SCAN": -2.87, "RPBE": -2.95, "PBEsol": -2.53}, "initial-state_part_in_r²SCAN_eV": 1.88, "final-state_part_in_r²SCAN_eV": -4.75}], "in_r²SCAN": {"bader_charge_without_and_with_the_hole_e": [-0.89, -1.39], "species'_gain_of_bader_electrons_with_the_hole": 0.82, "correction_for_the_hole's_images_already_included_eV": 0.0}}, {"line": "Mo 3d5/2", "atom": "Mo2", "which_is": "surface Mo bonded to H and 10 Mo, and to C of the species", "atoms_like_it_with_itself": 2, "bond_lengths_ang": {"H": [2.04], "Mo": "2.68 to 3.16", "species C": [2.35]}, "height_over_the_clean_face's_outermost_heavy_atom_ang": 0.1, "binding_energy_eV": {"r²SCAN": 227.84, "RPBE": 227.82, "PBEsol": 227.82}, "shifts": [{"from": "the substrate's own line", "eV": {"r²SCAN": -0.05, "RPBE": -0.08, "PBEsol": -0.08}, "initial-state_part_in_r²SCAN_eV": 0.09, "final-state_part_in_r²SCAN_eV": -0.14}], "in_r²SCAN": {"bader_charge_without_and_with_the_hole_e": [0.35, -0.1], "correction_for_the_hole's_images_already_included_eV": 0.0}}, {"line": "Mo 3d5/2", "atom": "Mo3", "which_is": "surface Mo bonded to H and 10 Mo", "atoms_like_it_with_itself": 2, "bond_lengths_ang": {"H": [1.92], "Mo": "2.65 to 3.15"}, "height_over_the_clean_face's_outermost_heavy_atom_ang": 0.0, "binding_energy_eV": {"r²SCAN": 227.74, "RPBE": 227.72, "PBEsol": 227.72}, "shifts": [{"from": "the substrate's own line", "eV": {"r²SCAN": -0.15, "RPBE": -0.17, "PBEsol": -0.18}, "initial-state_part_in_r²SCAN_eV": -0.06, "final-state_part_in_r²SCAN_eV": -0.09}], "in_r²SCAN": {"bader_charge_without_and_with_the_hole_e": [0.1, -0.34], "correction_for_the_hole's_images_already_included_eV": 0.0}}, {"line": "Mo 3d5/2", "atom": "Mo4", "which_is": "surface Mo bonded to 10 Mo, and to C of the species", "atoms_like_it_with_itself": 1, "bond_lengths_ang": {"Mo": "2.67 to 3.19", "species C": [2.17]}, "height_over_the_clean_face's_outermost_heavy_atom_ang": 0.0, "binding_energy_eV": {"r²SCAN": 227.82, "RPBE": 227.79, "PBEsol": 227.79}, "shifts": [{"from": "the substrate's own line", "eV": {"r²SCAN": -0.07, "RPBE": -0.1, "PBEsol": -0.11}, "initial-state_part_in_r²SCAN_eV": 0.03, "final-state_part_in_r²SCAN_eV": -0.1}], "in_r²SCAN": {"bader_charge_without_and_with_the_hole_e": [0.23, -0.23], "correction_for_the_hole's_images_already_included_eV": 0.0}}], "agreement_of_the_functionals": {"shifts_whose_sign_they_agree_on": 2, "shifts_whose_sign_they_disagree_on": 0, "other_shifts_within_0.1_eV_of_zero_in_one_or_more": 2, "their_mean_span": "0.13 eV, or 16% of the shifts' mean size"}, "clean_face's_top_atoms'_binding_energies_in_r²SCAN_eV": ["Mo bonded to 10 Mo, 0.0 Å deep: 227.71", "Mo bonded to 14 Mo, 2.1 Å deep: 228.03"], "structure": {"about": "In Å, with z along the outward normal. The atoms with lines are numbered, and the rest of the species and the slab's nearest atoms follow.", "cell_ang": [[10.891, 0.0, 0.0], [-3.63, 10.268, 0.0], [0.0, 0.0, 19.0]], "atoms": ["C1 0.00 0.00 0.00", "Mo2 -1.57 1.06 -1.38", "Mo3 -2.50 3.66 -1.46", "Mo4 1.19 1.09 -1.44", "H 0.08 0.57 0.93", "H -0.04 -1.07 0.42", "H -1.22 2.77 -0.34", "Mo -0.70 -1.48 -1.45", "Mo -3.40 2.38 -3.60", "Mo -1.59 4.94 -3.60", "Mo 3.87 1.09 -1.47", "Mo 2.06 2.40 -3.63", "Mo 0.22 -0.19 -3.61", "Mo -2.49 -0.20 -3.60", "Mo -5.22 3.66 -1.47", "Mo 0.24 3.64 -1.46", "Mo 2.07 -1.48 -1.42", "Mo -0.67 2.37 -3.59", "Mo -4.30 1.08 -1.48", "Mo -3.40 6.23 -1.48", "Mo 2.94 -0.19 -3.59", "Mo -4.31 4.94 -3.61", "Mo 2.94 3.64 -1.48", "Mo -3.41 -1.46 -1.49", "Mo -0.71 6.25 -1.48"]}, "run_times": ["the ground state of a slab in VASP, in PBEsol and then RPBE and then r²SCAN (68 atoms): 4,965 s on 16 vCPUs (Intel Xeon).", "a core hole of a slab in VASP, in PBEsol and then RPBE and then r²SCAN, 4 runs (68 atoms): 2,000 to 3,532 s each on 16 vCPUs (AMD EPYC, Intel Xeon)."]}